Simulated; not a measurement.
{"formula": "LaGaO3", "space_group": "Pnma", "property": "dielectric response", "method": {"name": "r²SCAN perturbation theory, at 0 K", "program": "dft", "known_error": "In our tests against measurements, in r²SCAN, electronic permittivities of main-group and closed-shell compounds were typically 4% too high (65 crystals), and static ones from 20 to 40 were 16% off (20, mostly measured at room temperature)."}, "notes": ["The indices and the reflectance, at normal incidence, hold well below the gap and above the vibrations, and the polarisability is by Clausius and Mossotti's relation. A single permittivity is a mean over directions, and the single index and the reflectance follow from the mean electronic permittivity. The principal indices are listed lowest first, and the birefringence is their spread.", "Tensors have x along a and y in the plane of a and b, and a Born tensor is that of the atom at its site's listed position, with a row for each direction of the field. An element's sites are numbered in the structure's order.", "The listed frequencies are harmonic, at Γ and transverse, with each degenerate set given once. Stability away from Γ wasn't calculated.", "The remaining notes are on the crystal's structure and ground state.", "The gap in r²SCAN is typically 20 to 30% too narrow, by our tests."], "values": {"static_permittivity": 27.1, "electronic_permittivity": 4.63, "ionic_permittivity": 22.4, "refractive_index": 2.15, "principal_refractive_indices": [2.139, 2.144, 2.175], "birefringence": 0.035, "reflectance_below_the_gap": 0.134, "electronic_polarisability_Å3_per_formula_unit": 7.73, "static_permittivity_tensor": [[30.7, 0, 0], [0, 25.4, 0], [0, 0, 25.0]], "electronic_permittivity_tensor": [[4.6, 0, 0], [0, 4.58, 0], [0, 0, 4.73]], "born_charges_e": [{"site": "La", "mean": 4.29, "tensor": [[4.23, 0, 0.08], [0, 4.12, 0], [0.19, 0, 4.53]]}, {"site": "Ga", "mean": 3.34, "tensor": [[3.29, -0.07, 0.08], [0, 3.36, 0.14], [0.01, -0.05, 3.37]]}, {"site": "O1", "mean": -2.55, "tensor": [[-2.27, 0, 0.1], [0, -2.73, 0], [0.15, 0, -2.64]]}, {"site": "O2", "mean": -2.54, "tensor": [[-2.63, 0.05, 0.14], [0.08, -2.38, -0.01], [0.13, -0.02, -2.63]]}], "infrared_active_frequencies_cm-1": [111, 122, 149, 159, 166, 168, 236, 237, 252, 266, 270, 280, 290, 292, 293, 309, 333, 350, 410, 410, 514, 558, 567, 574, 600], "permittivity_that_each_adds": [0.06, 0.83, 4.28, 2.93, 0.2, 2.61, 0.09, 0.07, 1.01, 2.54, 2.06, 2.34, 0.05, 0.76, 0.0, 1.13, 0.8, 0.33, 0.0, 0.02, 0.02, 0.01, 0.13, 0.09, 0.07], "other_optical_frequencies_cm-1": [65, 84, 104, 106, 124, 135, 140, 149, 166, 174, 176, 195, 262, 269, 281, 293, 322, 322, 331, 355, 399, 399, 407, 408, 426, 444, 503, 546, 582, 618, 682, 708], "highest_polar_longitudinal_frequency_cm-1": 656}, "measured": ["The measured static permittivity is 27, by microwave measurement, on a polycrystal (Zheng et al., Journal of Materials Science, 2005).", "A static permittivity can change greatly with temperature where a phonon is soft.", "Measured: static permittivity 25 (orthorhombic, at 1 MHz)."], "structure": {"cell": {"a": 5.501, "b": 7.782, "c": 5.522}, "sites": [["La", "4c", 0.0203, 0.25, 0.4947], ["Ga", "4a", 0, 0, 0], ["O", "4c", -0.0086, 0.25, 0.9307], ["O", "8d", 0.2261, 0.5371, 0.7267]], "relaxed_in": "r²SCAN", "starting_structure": "a measured one from the Crystallography Open Database"}, "ground_state": {"method": "r²SCAN", "program": "dft", "energy_above_hull_meV_per_atom": 0, "magnetic_order": "none"}, "notes_on_the_results": {"notes": ["Of the 22.4 that the ions add to the mean permittivity, 4.28 comes from the vibration at 149 cm⁻¹ (kinetic energy 46% La, 28% O and 26% Ga), 2.93 from that at 159 cm⁻¹ (44% La, 34% Ga and 22% O) and 2.61 from that at 168 cm⁻¹ (44% La, 35% Ga and 21% O). The lowest vibration that adds 0.1 or more is at 122 cm⁻¹ (76% La and 19% Ga), and adds 0.83. The polar vibrations' mean frequency, weighted by what each adds and taken over inverse squares, is 192 cm⁻¹.", "The lowest optical vibration's kinetic energy is 75% La and 25% O, and the highest one's 100% O.", "The structure's symmetry forbids piezoelectricity."]}, "run_times": {"this_property": ["r²SCAN DFPT Γ-point phonons, permittivity and Born charges with their ground state (20 atoms, 36 k-points, 144-point k-mesh for the field's response in a reduced basis): 3.9 min on 16 vCPUs (AMD EPYC)."]}}